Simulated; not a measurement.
{"formula": "SrRuO3", "space_group": "I4/mcm", "property": "Bader charges", "method": {"name": "r²SCAN, with Bader's analysis of the density", "program": "our DFT code", "known_error": "In our tests on over 100 crystals, our DFT code's and VASP's mean charges of an element differed by 0.01 e in the median, and by about 0.3 e at most, in perchlorates, where our DFT code's match a calculation with all the electrons."}, "notes": ["A Bader charge is not an oxidation state: in a salt it's usually smaller, and in an alloy it also counts how the atoms share the space.", "Our own script averages the atoms' charges, and gives any maximum of the density on a bond between two like atoms of a non-metal or metalloid to those atoms.", "Electrons between the atoms, as in an electride, count as an atom's unless the density has a maximum there.", "The remaining notes are on the crystal's structure and ground state.", "A real form can lie above another if it is made at high pressure or temperature. DFT can also misrank two forms, as r²SCAN puts rutile above anatase, and hcp Co above bcc.", "Without a U, r²SCAN can turn an insulating oxide or halide with moments into a metal.", "r²SCAN can give a metal moments that are too large, or that the real one lacks, and can choose the wrong order."], "caution": "The crystal's structure or ground state is in some doubt; see the notes after the results.", "structure": {"cell": {"a": 5.515, "c": 7.977}, "sites": [["Sr", "4b", 0, 0.5, 0.25], ["Ru", "4c", 0, 0, 0], ["O", "4a", 0, 0, 0.25], ["O", "8h", 0.2054, 0.7054, 0]], "relaxed_in": "r²SCAN", "starting_structure": "a calculated one from the Materials Project"}, "values": {"mean_charges_e": {"Sr": 1.63, "Ru": 1.84, "O": -1.16}, "mean_basin_volumes_Å3": {"Sr": 15.4, "Ru": 10.4, "O": 11.6}}, "ground_state": {"method": "r²SCAN", "program": "our DFT code", "energy_above_hull_meV_per_atom": 6, "magnetic_order": "ferromagnetic"}, "notes_on_the_results": {"notes": ["The remaining notes are on the crystal's structure and ground state.", "The crystal lies 6 meV per atom above another structure of this formula, one from the Materials Project in space group Pnma.", "The Ru ions lie on a symmetry axis and, by a rough count from the net moment, may have their d level partly filled, and no run started from a Jahn–Teller distortion that alternates from ion to ion. So r²SCAN could have missed a gap that needs such a distortion, or an order of the orbitals or charges.", "The ground state leaves out spin–orbit coupling, which is strong on Ru, and can change or remove the moments, and with them the order and any gap."]}, "run_times": {"this_property": ["Our DFT code, r²SCAN single point with Bader charges (10 atoms, 784 k-points, spin-polarised): 21 s on 16 vCPUs (AMD EPYC)."]}}